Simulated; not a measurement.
{"formula": "Mn3Al2B2", "space_group": "Cmmm", "property": "surface energy and work function", "of": {"face": "(0 1 0)", "termination": "half a plane of Mn, with Al at 1.47 Å beneath it as cut"}, "method": {"name": "r²SCAN on a slab", "program": "dft", "known_error": "In our r²SCAN tests on four faces of Fe and Ni, work functions were 0.25 to 1.0 eV too low, and Fe's mean surface energy matched measurement; other magnets' are untested."}, "notes": ["The slab was started in the crystal's magnetic order, and no other was tried at the face.", "The surface stress is rough: in our test on one face of a metal, it went from 0.8 to 1.9 N/m with the mesh and the thickness.", "The moments are sizes, for each element's outermost atoms, however deep those lie. Each is within a sphere whose radius is about 0.4 of its atom's shortest bond, so a change in that bond at the face changes the value by that alone.", "The cut leaves half of one plane on each side, and a face that ends in a whole plane can have very different values.", "The slab is bare and stoichiometric. A learned potential (PET-OMat) chose its cut and starting positions, from which r²SCAN relaxed it. A reconstruction may have been missed, and no other thickness was tried.", "The remaining notes are on the crystal's structure and ground state.", "r²SCAN can give a metal moments that are too large, or that the real one lacks, and can choose the wrong order."], "structure": {"cell": {"a": 2.958, "b": 16.935, "c": 3.052}, "sites": [["Mn", "2a", 0, 0, 0], ["Mn", "4i", 0, 0.1805, 0], ["Al", "4j", 0, 0.413, 0.5], ["B", "4j", 0, 0.2774, 0.5]], "relaxed_in": "r²SCAN", "starting_structure": "a calculated one from the Alexandria database", "slab": {"atoms": 56, "thickness_A": 16.9, "surface_cell": {"a": 2.96, "b": 12.21, "gamma": 90.0}}}, "values": {"surface_energy_J_per_m2": 1.8, "work_function_eV": 3.91, "tensile_surface_stress_averaged_over_directions_N_per_m": 2.8, "outer_atoms_move_out_from_slab_middle_A": {"Mn": 0.05}, "moment_within_spheres_of_topmost_atoms_μB": {"Mn": 3.87}, "their_moment_within_spheres_in_the_crystal_μB": {"Mn": 2.97}}, "ground_state": {"method": "r²SCAN", "program": "dft", "energy_above_hull_meV_per_atom": 33, "magnetic_order": "antiferromagnetic"}, "notes_on_the_results": {"notes": ["The cut breaks 44.3 Mn–Al (2.59 Å), 16.6 Mn–Mn (3.05 to 3.06 Å) and 11.1 Al–Al (2.95 Å) bonds per nm², for the two new faces together.", "Another cut of this face gives 1.89 J/m², as the mean of its two sides.", "Another cut of this face gives 1.8 J/m², as the mean of its two sides."]}, "run_times": {"this_property": ["The learned potential PET-OMat, first guess at the structure, which DFT may not use (14 atoms): 8 s on 4 vCPUs (AMD EPYC).", "The learned potential PET-OMat, screening and relaxations of candidate slabs, 4 runs: from 67 s (at most 96 atoms, 1 face) to 2.5 min (at most 96 atoms, 11 faces) on 16 vCPUs, summing to 7.2 min.", "r²SCAN relaxation in a fixed cell, 6 runs (spin-polarised, cell with vacuum): from 43 s (28 atoms, 78 k-points, 4 steps) to 2.5 min (84 atoms, 26 k-points, 6 steps) on 16 vCPUs (AMD EPYC), summing to 9.8 min.", "r²SCAN single point, 11 runs (spin-polarised): from 33 s (14 atoms, 1,368 k-points) to 2.6 min (84 atoms, 57 k-points, cell with vacuum) on 16 vCPUs (AMD EPYC), summing to 17 min.", "Together these used 9.0 vCPU-hours.", "These runs were for 6 cuts of its faces together."]}}